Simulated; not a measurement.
{"formula": "Fe3PtN", "space_group": "Pm-3m", "property": "vacancy", "of": {"defect": "Pt vacancy", "ends_as": "Fe on Pt's site beside a vacancy of Fe", "charge": 0}, "method": {"name": "r²SCAN supercell, relaxed in a fixed cell", "program": "dft", "known_error": "In 25 pure metals the vacancy's energy was 0.3 eV from the measured one on average and up to 1.1 eV off; no alloy or metallic compound was checked, and of magnetic compounds only two oxides, whose O vacancies were 0.3 and 0.9 eV too high."}, "notes": ["It is in a ferromagnetic supercell of 60 atoms that repeats every 9.4 Å.", "In the compound the chemical potential of Pt is at most its element's, and wherever it is lower, the vacancy costs less by as much.", "The values leave out spin–orbit coupling.", "The remaining notes are on the crystal's structure and ground state.", "r²SCAN can give a metal moments that are too large, or that the real one lacks, and can choose the wrong order."], "values": {"formation_energy_with_its_atom_put_in_its_element_eV": 1.67, "the_same_with_no_atom_moved_eV": 2.44, "element_as": "fcc Pt (space group Fm-3m)", "change_of_net_moment_muB": 0.2}, "structure": {"cell": {"a": 3.847}, "sites": [["Fe", "3c", 0, 0.5, 0.5], ["Pt", "1a", 0, 0, 0], ["N", "1b", 0.5, 0.5, 0.5]], "relaxed_in": "r²SCAN", "starting_structure": "a calculated one from the Materials Project"}, "ground_state": {"method": "r²SCAN", "program": "dft", "energy_above_hull_meV_per_atom": 0, "magnetic_order": "ferromagnetic"}, "notes_on_the_results": {"notes": ["Relaxing moves the nearest atoms: 12 Fe by between 2.57 Å inwards and 0.02 Å outwards. One Fe atom moves into the empty site and leaves its own, so the defect is an antisite beside a vacancy of Fe. The distances that shorten by 0.4 Å or more, to under 3.6 Å, are 1 Fe–Fe from 5.44 to 2.59 Å, 4 Fe–Fe from 4.71 to 2.63 Å, 2 Fe–Fe from 3.85 to 2.63 Å, 2 Fe–N from 5.77 to 3.25 Å and 4 Fe–N from 4.30 to 3.31 Å.", "A learned potential (PET-OMat) gave DFT its first guess, and found no other low minimum by pushing the atoms around this vacancy. The potential also relaxed nearby atoms of other elements into the empty site. Only its lowest result was a further starting structure for DFT, with one Fe moved in from 2.7 Å away. That led to the lowest form. No run began with a new bond between the anions around the site that the Fe left, which might lower the form with the moved Fe. A form with the site still empty could persist behind a barrier, which wasn't calculated. Such a search can miss a still lower form. Also relaxed: the same site from its first guess, 0.62 eV higher (its largest move is Fe's 0.09 Å)."]}, "run_times": {"this_property": ["The learned potential PET-OMat, relaxations of a supercell with a vacancy (59 atoms, 1 defect position): 31 s on 16 vCPUs (AMD EPYC).", "r²SCAN relaxation in a fixed cell (59 atoms, 3×3×3 k-mesh, spin-polarised, 6 steps): 97 s on 16 vCPUs (AMD EPYC).", "r²SCAN single point, 2 runs (5 atoms, spin-polarised): 11 s (324 k-points) and 54 s (2,592 k-points) on 4 vCPUs (AMD EPYC).", "r²SCAN single point, 2 runs (59 atoms, spin-polarised): 43 s (3×3×3 k-mesh) and 4.0 min (6×6×6 k-mesh) on 16 vCPUs (AMD EPYC).", "r²SCAN relaxation in a fixed cell, 2 runs (3×3×3 k-mesh, spin-polarised): 4.0 min (59 atoms, 5 steps) and 13 min (60 atoms, 6 steps) on 16 vCPUs (Intel Xeon).", "r²SCAN single point, 2 runs (59 atoms, 3×3×3 k-mesh, spin-polarised): 8.9 to 19 min each on 16 vCPUs (Intel Xeon).", "r²SCAN single point (59 atoms, 6×6×6 k-mesh, spin-polarised): 21 min on 32 vCPUs (Intel Xeon).", "Together these used 25 vCPU-hours.", "Its runs, timed or not, include those on the perfect crystal, but not any shared ones behind its element's energy.", "Besides those, the learned potential PET-OMat, relaxations with an atom of another element moved into the empty site: 6 min on 16 vCPUs (AMD EPYC), for 64 vacancies at once."]}}